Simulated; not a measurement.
{"formula": "GdLu3S6", "space_group": "P2_1/m", "property": "dielectric response", "method": {"name": "r²SCAN finite displacements for the vibrations and the Born charges, by forces and Berry phases, and PBEsol perturbation theory for the electronic permittivity, at 0 K, in its magnetic order", "program": "dft", "known_error": "In our tests on magnetic insulators, nearly all with a U, PBEsol's electronic permittivity on its own structures was typically 17% above the measured one (17 crystals, whose mean errors ran from 5 to 40%), and in CrN, where it stood in as it does here, both permittivities were about 35% above those of one measured film."}, "notes": ["The indices and the reflectance, at normal incidence, hold well below the gap and above the vibrations, and the polarisability is by Clausius and Mossotti's relation. A single permittivity is a mean over directions, and the single index and the reflectance follow from the mean electronic permittivity. The principal indices are listed lowest first, and the birefringence is their spread.", "Tensors have x along a and y in the plane of a and b, and a Born tensor is that of the atom at its site's listed position, with a row for each direction of the field. An element's sites are numbered in the structure's order.", "The listed frequencies are harmonic, at Γ and transverse, with each degenerate set given once. Stability away from Γ wasn't calculated.", "The remaining notes are on the crystal's structure and ground state.", "The gap in r²SCAN is typically 20 to 30% too narrow, by our tests.", "r²SCAN can choose the wrong magnetic order, or give one to a crystal that really has none."], "caution": "Some of these results are doubtful; see the notes after them.", "values": {"static_permittivity": 17.0, "electronic_permittivity": 7.66, "ionic_permittivity": 9.36, "refractive_index": 2.77, "principal_refractive_indices": [2.731, 2.783, 2.786], "birefringence": 0.055, "reflectance_below_the_gap": 0.22, "electronic_polarisability_Å3_per_formula_unit": 36.5, "static_permittivity_tensor": [[16.0, 0, -0.1], [0, 18.3, 0], [-0.1, 0, 16.8]], "electronic_permittivity_tensor": [[7.5, 0, -0.1], [0, 7.75, 0], [-0.1, 0, 7.72]], "born_charges_e": [{"site": "Gd", "mean": 3.89, "tensor": [[3.75, 0, -0.19], [0, 4.04, 0], [-0.35, 0, 3.88]]}, {"site": "Lu1", "mean": 3.83, "tensor": [[3.81, 0, -0.26], [0, 4.22, 0], [-0.07, 0, 3.45]]}, {"site": "Lu2", "mean": 3.86, "tensor": [[3.02, 0, 0.35], [0, 4.09, 0], [0.13, 0, 4.46]]}, {"site": "Lu3", "mean": 3.7, "tensor": [[3.85, 0, 0.1], [0, 3.54, 0], [0.38, 0, 3.7]]}, {"site": "S1", "mean": -2.51, "tensor": [[-2.26, 0, -0.33], [0, -2.94, 0], [-0.33, 0, -2.32]]}, {"site": "S2", "mean": -2.63, "tensor": [[-3.14, 0, -0.06], [0, -2.33, 0], [-0.04, 0, -2.43]]}, {"site": "S3", "mean": -2.43, "tensor": [[-2.54, 0, 0.42], [0, -2.24, 0], [0.24, 0, -2.51]]}, {"site": "S4", "mean": -2.59, "tensor": [[-2.72, 0, -0.45], [0, -2.99, 0], [-0.21, 0, -2.05]]}, {"site": "S5", "mean": -2.51, "tensor": [[-1.85, 0, 0.21], [0, -2.49, 0], [0.25, 0, -3.21]]}, {"site": "S6", "mean": -2.59, "tensor": [[-1.89, 0, 0.21], [0, -2.91, 0], [0, 0, -2.98]]}], "infrared_active_frequencies_cm-1": [41, 59, 63, 69, 71, 96, 114, 122, 130, 177, 184, 186, 188, 205, 207, 211, 224, 228, 234, 240, 254, 257, 286, 291, 304, 313, 343], "permittivity_that_each_adds": [0.01, 0.0, 0.1, 0.01, 0.01, 0.06, 0.16, 0.01, 0.14, 1.32, 1.69, 2.82, 0.46, 0.43, 0.06, 0.87, 0.05, 0.5, 0.03, 0.28, 0.08, 0.1, 0.01, 0.0, 0.01, 0.07, 0.08], "other_optical_frequencies_cm-1": [60, 62, 66, 68, 70, 75, 78, 97, 110, 119, 124, 149, 174, 203, 203, 220, 220, 222, 230, 231, 240, 250, 255, 257, 263, 274, 302, 312, 341, 354], "highest_polar_longitudinal_frequency_cm-1": 355}, "structure": {"cell": {"a": 10.881, "b": 3.884, "c": 11.114, "beta": 109.04}, "sites": [["Gd", "2e", 0.0472, 0.25, 0.1941], ["Lu", "2e", 0.161, 0.25, 0.5859], ["Lu", "2e", 0.4383, 0.25, 0.333], ["Lu", "2e", 0.6815, 0.25, 0.0014], ["S", "2e", 0.1153, 0.25, 0.9635], ["S", "2e", 0.3948, 0.25, 0.5602], ["S", "2e", 0.4769, 0.25, 0.1126], ["S", "2e", 0.7379, 0.25, 0.7728], ["S", "2e", 0.8038, 0.25, 0.2507], ["S", "2e", 0.9188, 0.25, 0.5945]], "relaxed_in": "r²SCAN", "starting_structure": "a measured one from the Crystallography Open Database"}, "ground_state": {"method": "r²SCAN", "program": "dft", "energy_above_hull_meV_per_atom": 3, "magnetic_order": "ferromagnetic", "kind_of_order_is_decided_in_this_method": false}, "notes_on_the_results": {"notes": ["Perturbation theory here doesn't take r²SCAN with spin, so the electronic permittivity is PBEsol's, on the same structure. HSE06 gave no electronic permittivity. The response to a field didn't converge with the k-points of our usual mesh, and no finer one was run. So PBEsol stood in for HSE06. In our tests PBEsol+U's value was 8 to 34% above HSE06's in seven magnets, and 81% in one with a narrow gap, so it doesn't compare well with another crystal's in HSE06.", "Of the 9.36 that the ions add to the mean permittivity, 2.82 comes from the vibration at 186 cm⁻¹ (kinetic energy 81% S and 14% Lu), 1.69 from that at 184 cm⁻¹ (84% S and 11% Lu) and 1.32 from that at 177 cm⁻¹ (82% S). The lowest vibration that adds 0.1 or more is at 63 cm⁻¹ (76% Lu, 12% S and 12% Gd), and adds 0.10. The polar vibrations' mean frequency, weighted by what each adds and taken over inverse squares, is 178 cm⁻¹.", "The lowest optical vibration's kinetic energy is 79% Lu and 18% S, and the highest one's 95% S.", "With so narrow a gap the electronic permittivity can be far off.", "The structure's symmetry forbids piezoelectricity.", "For comparison, the crystal was relaxed again and calculated wholly in PBEsol. Its volume there is 3.6% smaller. Its gap on the k-mesh is then 0.81 eV. That gives a mean electronic permittivity of 7.90 and a static one of 17.1, with the lowest vibration at 40 cm⁻¹. That relaxation, and any run in PBEsol with phonons or Berry phases, count in this record's times, but not in its values.", "A separate calculation in HSE06, on the structure that is given, and free to go on to a finer k-mesh, gave a mean electronic permittivity of 6.14.", "The remaining notes are on the crystal's structure and ground state.", "The magnetic order is undecided, since the lowest states are too close to rank with confidence.", "The gap depends on the order: in r²SCAN and on the same k-points, another state, with opposed spins and no net moment, has a gap that is 0.05 eV wider."]}, "run_times": {"this_property": ["r²SCAN finite-difference Γ-point phonons with their ground state (20 atoms, 56 k-points, spin-polarised): 15 min on 16 vCPUs (AMD EPYC).", "r²SCAN single point with Berry-phase polarisation, 41 runs (20 atoms, 160 k-points, spin-polarised): 36 s to 3.0 min each on 16 vCPUs, summing to 57 min.", "HSE06 single point (20 atoms, 18 k-points, spin-polarised): 70 s on 16 vCPUs (AMD EPYC).", "HSE06 DFPT permittivity and Born charges with their ground state (20 atoms, 18 k-points, spin-polarised): 51 min on 32 vCPUs (Intel Xeon).", "PBEsol single point (20 atoms, 24 k-points, spin-polarised): 29 s on 4 vCPUs (AMD EPYC).", "PBEsol single point, 3 runs (20 atoms, spin-polarised): from 19 s (90 k-points) to 26 s (128 k-points) on 16 vCPUs (AMD EPYC), summing to 66 s.", "PBEsol single point with band energies, 4 runs (20 atoms, 90 k-points, spin-polarised): from 18 s (bands at 5 k-points) to 54 s (bands at 114 k-points) on 16 vCPUs (AMD EPYC), summing to 2.2 min.", "PBEsol DFPT permittivity and Born charges with their ground state (20 atoms, 56 k-points, further k-points of its own for the field's response, spin-polarised): 2.9 min on 16 vCPUs (AMD EPYC).", "PBEsol relaxation (20 atoms, 48 k-points, spin-polarised, 6 steps): 26 s on 16 vCPUs (AMD EPYC).", "PBEsol DFPT Γ-point phonons, permittivity and Born charges with their ground state (20 atoms, 56 k-points, further k-points of its own for the field's response, spin-polarised): 3.4 min on 16 vCPUs (AMD EPYC).", "Together these used 49 vCPU-hours."]}}